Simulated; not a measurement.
{"material": "amorphous SiO₂/largely crystalline HfO₂ with an oxide layer of 75% Pb and 25% Sr", "family": "dipole layers between amorphous silica and largely crystalline hafnia", "design": {"dopant": "Pb", "codopant": "Sr", "share": 25}, "added_cations_1e14_per_cm2": {"Pb": 5.44, "Sr": 1.81}, "method": "Learned potentials made this structure. NEP89 quenched the two films, and PET-MAD relaxed them, and then, with every mass set to 25 u, melted the middle of the stack at 5000 K, held it at 3200 K for 4.5 ps, cooled it to 1400 K in 9 ps and then to 100 K, and relaxed it. r²SCAN at 500 eV (PAW, Γ point, dipole correction) then relaxed it for up to 12 steps, towards 0.12 eV/Å. Atoms tagged 0 stayed where the potentials put them, and those tagged 2 moved as one body. The undoped stacks' and crystalline oxides' values were calculated beforehand in the DFT code, with the same PAW files. A threshold shift is the vacuum step of a blank, which is the same stack with a layer of HfO₂, less this stack's.", "check_against_measurements": "This method missed its check: for six elements, differences between mean shifts were 0.32 V off, where 0.25 was allowed and predicting no change gives 0.44. That supports a large change's direction, and not its size. The other quantities are unchecked. No measured shift was compared for Pb. Measured with Sr alone, in other stacks: the most negative of five caps of unknown dose (Kirsch et al., Applied Physics Letters, 2008), whose shifts were 0.25 to 0.6 V in size (Sivasubramani et al., VLSI Symposium 2007).", "limits": "There is no silicon channel, gate metal or fixed charge, and the layer was put at the interface by hand. The potentials have no explicit long-range electrostatics. PET-MAD's energies favour large dipoles more than r²SCAN's do, so it probably exaggerates differences between layers. The slab's free faces can set its gap. The melt's height is fixed by an assumed volume for each oxide, which the added thickness mostly repeats.", "note": "This is one small glass. Its step scatters from glass to glass by 0.6 to 1.2 V, depending on the layer, so only the mean of many is a prediction. A state's shares are as the DFT code divides it among the atoms, and another division would give other shares.", "zero_of_the_shifts": "The blank only adds HfO₂ to HfO₂, which should shift nothing, yet its vacuum step lies 0.26 ± 0.05 V from that of the stack with no layer, for an unknown cause. So the zero of these shifts is unsure by about that much, and those from the blank were mostly more negative than the measured ones.", "threshold_shift_of_all_cells_V": {"mean": -1.01, "standard_error": 0.082, "cells": 128, "mean_from_the_stack_with_no_layer": -0.745}, "r2SCAN": {"vacuum_step_hafnia_less_silica_eV": -0.503, "slab_gap_eV": 3.191, "highest_filled_state_shares": {"O": 0.68, "Si": 0.02, "Hf": 0.03, "Pb": 0.26, "Sr": 0.01}, "lowest_empty_state_shares": {"O": 0.4, "Si": 0.02, "Hf": 0.04, "Pb": 0.54, "Sr": 0.01}, "threshold_shift_V": -0.892, "largest_force_left_eV_per_angstrom": 0.055, "dopants": {"Pb": {"effective_coordination_number": 3.22, "oxygen_bond_angstrom": 2.299, "share_of_its_oxygens_on_Si": 0.53, "share_of_its_oxygens_on_Hf": 0.47}, "Sr": {"effective_coordination_number": 5.67, "oxygen_bond_angstrom": 2.519, "share_of_its_oxygens_on_Si": 0.17, "share_of_its_oxygens_on_Hf": 0.75}}, "Si_O_Si_bridges": 44, "oxygens_on_one_Si": 8, "O_O_bonds": 0}, "structure_from_the_learned_potentials": {"cell_angstrom": [10.5, 10.5, 30.0], "elements": "O O Si O Si O O O O O Si Si O O O O O O O Si O O Si O O O O O Si O O O O Si O Si O Si O O Si O O O Si O O O Si O Si Si Si Si Si O O O O O O O O O Si Si Si Si O Si O Si O O O Hf O O O O O O O Hf Hf O O O O O Hf Hf O O O O O O Hf Hf O O Hf O Hf O O Hf Hf O Hf Hf O O Hf O Hf O O Hf O O O O O O Hf O Hf O O Hf O O O Hf O Hf Hf O O Hf Hf O Pb O Sr O O O Pb Sr Pb O Pb Pb O O O Pb", "tags": "1110110010000111110001001100101010111010100110110100000000110000011111112122121211122221112122111121111112211221122212222121222211221112112221121111111111111111", "positions_angstrom": [[1.182, 3.582, 11.786], [10.309, 4.012, 9.601], [2.098, 0.555, 9.704], [2.556, 7.418, 8.923], [0.199, 2.852, 10.686], [6.935, 1.46, 13.804], [2.048, 0.667, 8.096], [3.734, 3.728, 6.163], [1.612, 9.547, 10.076], [0.396, 8.59, 7.879], [4.088, 7.032, 8.573], [5.14, 9.681, 7.044], [4.251, 5.845, 7.486], [2.677, 1.15, 13.061], [4.916, 10.35, 12.324], [7.375, 3.68, 12.573], [0.089, 7.387, 10.106], [9.621, 7.95, 12.589], [7.866, 5.01, 7.774], [4.957, 4.532, 6.847], [5.914, 10.472, 8.246], [8.26, 0.008, 9.53], [1.022, 4.642, 8.737], [4.654, 8.32, 7.783], [6.879, 1.537, 11.05], [6.313, 8.967, 10.424], [7.579, 8.41, 8.074], [7.849, 2.363, 8.513], [7.907, 9.048, 16.286], [9.134, 9.117, 6.002], [9.21, 0.666, 19.072], [1.551, 3.405, 7.825], [7.1, 4.308, 10.107], [1.189, 8.236, 9.227], [6.941, 8.805, 12.991], [10.108, 6.837, 11.562], [6.195, 5.852, 12.003], [7.139, 3.821, 8.593], [0.951, 6.098, 12.124], [9.204, 5.132, 5.631], [1.958, 5.008, 11.485], [6.347, 9.361, 5.969], [3.873, 10.435, 6.371], [2.107, 5.074, 9.854], [5.703, 9.015, 11.953], [7.524, 7.031, 5.888], [3.482, 5.362, 11.986], [0.976, 1.585, 10.157], [2.306, 0.413, 6.513], [3.461, 0.948, 10.474], [7.704, 5.474, 6.225], [7.001, 9.549, 9.069], [0.225, 5.644, 6.018], [2.143, 3.384, 6.283], [7.676, 8.526, 6.449], [5.615, 3.677, 8.064], [6.231, 4.824, 5.819], [2.024, 1.841, 5.779], [4.811, 6.494, 9.9], [9.241, 2.191, 10.952], [0.423, 7.21, 5.562], [0.58, 5.734, 7.612], [1.295, 9.807, 5.847], [1.266, 4.502, 5.454], [0.193, 8.676, 6.287], [4.715, 6.334, 11.503], [7.446, 4.909, 11.531], [8.082, 1.567, 9.963], [8.845, 5.736, 11.515], [6.508, 2.282, 12.475], [4.89, 2.427, 12.324], [3.901, 1.114, 12.068], [9.203, 6.91, 22.712], [5.801, 3.758, 15.35], [7.453, 9.663, 24.485], [5.706, 8.374, 24.105], [5.59, 2.728, 18.869], [2.207, 4.39, 22.522], [3.922, 0.282, 20.838], [3.957, 1.98, 24.544], [0.178, 8.36, 20.07], [0.35, 1.94, 17.112], [5.386, 5.416, 18.799], [9.209, 3.131, 24.11], [0.455, 0.546, 23.011], [5.711, 4.382, 22.525], [0.459, 1.98, 24.538], [5.65, 0.19, 18.821], [0.566, 0.251, 20.878], [7.425, 5.487, 20.855], [9.204, 8.375, 24.104], [9.115, 9.648, 20.414], [3.95, 9.664, 24.479], [7.454, 7.222, 24.532], [7.697, 3.084, 20.132], [0.298, 3.101, 20.16], [3.925, 5.501, 20.915], [7.561, 8.393, 20.246], [7.455, 5.791, 23.005], [7.316, 1.53, 18.922], [7.337, 0.353, 20.872], [2.266, 5.418, 18.845], [5.757, 9.335, 20.378], [4.542, 1.273, 16.446], [2.212, 9.405, 20.384], [3.952, 7.224, 24.531], [3.955, 4.42, 24.477], [2.219, 4.085, 20.397], [0.65, 1.48, 18.934], [0.45, 9.666, 24.476], [3.953, 5.793, 23.005], [6.316, 1.926, 15.732], [6.863, 10.277, 16.217], [7.459, 1.978, 24.546], [3.956, 0.546, 23.017], [0.457, 4.421, 24.473], [3.952, 6.805, 19.355], [5.709, 9.633, 22.527], [2.206, 6.913, 22.707], [5.709, 3.128, 24.112], [2.208, 1.66, 22.723], [8.848, 8.891, 17.606], [5.705, 6.907, 22.715], [2.342, 7.977, 18.853], [2.202, 9.636, 22.521], [9.207, 4.385, 22.522], [2.208, 3.132, 24.108], [5.708, 1.657, 22.73], [3.982, 1.579, 19.242], [2.377, 2.753, 18.795], [9.206, 1.661, 22.726], [7.456, 0.543, 23.018], [0.542, 5.578, 20.88], [0.45, 6.839, 17.022], [9.509, 5.414, 18.752], [2.204, 8.376, 24.101], [3.978, 8.244, 20.803], [5.734, 4.183, 20.331], [0.454, 5.795, 23.0], [7.46, 4.419, 24.48], [9.199, 9.636, 22.525], [9.193, 4.4, 20.437], [0.647, 6.705, 19.018], [0.455, 7.225, 24.527], [4.827, 9.443, 16.77], [7.008, 7.69, 16.108], [7.419, 6.751, 18.43], [2.297, 0.186, 18.804], [7.661, 2.202, 17.117], [8.992, 9.063, 15.03], [2.431, 1.528, 15.308], [0.701, 4.249, 16.876], [7.84, 6.969, 14.073], [2.575, 3.732, 15.516], [8.87, 10.076, 12.964], [0.404, 8.955, 16.546], [4.605, 7.808, 12.148], [3.964, 2.997, 20.731], [5.359, 8.11, 18.678], [4.228, 5.042, 15.845]]}, "structure_after_r2SCAN": {"cell_angstrom": [10.5, 10.5, 30.0], "elements": "O O Si O Si O O O O O Si Si O O O O O O O Si O O Si O O O O O Si O O O O Si O Si O Si O O Si O O O Si O O O Si O Si Si Si Si Si O O O O O O O O O Si Si Si Si O Si O Si O O O Hf O O O O O O O Hf Hf O O O O O Hf Hf O O O O O O Hf Hf O O Hf O Hf O O Hf Hf O Hf Hf O O Hf O Hf O O Hf O O O O O O Hf O Hf O O Hf O O O Hf O Hf Hf O O Hf Hf O Pb O Sr O O O Pb Sr Pb O Pb Pb O O O Pb", "tags": "1110110010000111110001001100101010111010100110110100000000110000011111112122121211122221112122111121111112211221122212222121222211221112112221121111111111111111", "positions_angstrom": [[1.156, 3.58, 11.78], [10.3, 4.007, 9.582], [2.075, 0.562, 9.701], [2.556, 7.418, 8.923], [0.178, 2.85, 10.677], [6.864, 1.473, 13.755], [2.048, 0.667, 8.096], [3.734, 3.728, 6.163], [1.616, 9.548, 10.072], [0.396, 8.59, 7.879], [4.088, 7.032, 8.573], [5.14, 9.681, 7.044], [4.251, 5.845, 7.486], [2.698, 1.162, 13.057], [4.902, 10.374, 12.238], [7.365, 3.693, 12.546], [0.096, 7.381, 10.102], [9.6, 7.986, 12.568], [7.866, 5.01, 7.774], [4.957, 4.532, 6.847], [5.914, 10.472, 8.246], [8.255, 0.008, 9.539], [1.022, 4.642, 8.737], [4.654, 8.32, 7.783], [6.856, 1.558, 11.021], [6.291, 8.943, 10.392], [7.579, 8.41, 8.074], [7.849, 2.363, 8.513], [7.684, 9.127, 16.194], [9.134, 9.117, 6.002], [9.101, 0.824, 18.965], [1.551, 3.405, 7.825], [7.087, 4.337, 10.095], [1.189, 8.236, 9.227], [6.895, 8.794, 12.942], [10.09, 6.859, 11.562], [6.168, 5.864, 12.001], [7.139, 3.821, 8.593], [0.92, 6.096, 12.137], [9.204, 5.132, 5.631], [1.933, 5.01, 11.496], [6.347, 9.361, 5.969], [3.873, 10.435, 6.371], [2.086, 5.081, 9.864], [5.664, 9.019, 11.913], [7.524, 7.031, 5.888], [3.457, 5.372, 11.989], [0.926, 1.572, 10.134], [2.306, 0.413, 6.513], [3.432, 0.999, 10.444], [7.704, 5.474, 6.225], [7.001, 9.549, 9.069], [0.225, 5.644, 6.018], [2.143, 3.384, 6.283], [7.676, 8.526, 6.449], [5.615, 3.677, 8.064], [6.231, 4.824, 5.819], [2.024, 1.841, 5.779], [4.802, 6.479, 9.895], [9.217, 2.207, 10.954], [0.423, 7.21, 5.562], [0.58, 5.734, 7.612], [1.295, 9.807, 5.847], [1.266, 4.502, 5.454], [0.193, 8.676, 6.287], [4.691, 6.337, 11.498], [7.429, 4.935, 11.523], [8.073, 1.57, 9.962], [8.829, 5.757, 11.501], [6.472, 2.315, 12.438], [4.865, 2.473, 12.244], [3.888, 1.147, 12.032], [9.078, 7.058, 22.602], [5.652, 3.775, 15.149], [7.328, 9.811, 24.376], [5.581, 8.522, 23.996], [5.49, 2.875, 18.792], [2.083, 4.538, 22.412], [3.789, 0.433, 20.72], [3.832, 2.128, 24.434], [0.026, 8.528, 19.911], [0.223, 2.124, 17.004], [5.256, 5.56, 18.696], [9.085, 3.28, 24.0], [0.33, 0.694, 22.901], [5.586, 4.53, 22.415], [0.334, 2.128, 24.429], [5.527, 0.327, 18.721], [0.447, 0.401, 20.763], [7.306, 5.637, 20.737], [9.079, 8.523, 23.994], [8.987, 9.807, 20.311], [3.826, 9.812, 24.37], [7.33, 7.371, 24.422], [7.602, 3.238, 20.014], [0.18, 3.25, 20.071], [3.793, 5.652, 20.803], [7.426, 8.553, 20.186], [7.33, 5.939, 22.896], [7.194, 1.663, 18.851], [7.211, 0.514, 20.757], [2.137, 5.575, 18.721], [5.624, 9.484, 20.288], [4.361, 1.435, 16.474], [2.093, 9.574, 20.274], [3.827, 7.373, 24.422], [3.83, 4.568, 24.368], [2.105, 4.243, 20.289], [0.531, 1.646, 18.827], [0.326, 9.814, 24.366], [3.829, 5.941, 22.896], [6.152, 1.967, 15.655], [6.6, 10.315, 16.063], [7.334, 2.126, 24.437], [3.831, 0.694, 22.908], [0.332, 4.569, 24.363], [3.819, 6.953, 19.253], [5.584, 9.781, 22.417], [2.081, 7.061, 22.598], [5.585, 3.276, 24.002], [2.083, 1.808, 22.614], [8.593, 9.053, 17.539], [5.58, 7.055, 22.606], [2.214, 8.134, 18.759], [2.078, 9.784, 22.412], [9.082, 4.533, 22.412], [2.083, 3.28, 23.998], [5.583, 1.805, 22.62], [3.862, 1.744, 19.115], [2.25, 2.914, 18.694], [9.081, 1.809, 22.616], [7.332, 0.692, 22.909], [0.417, 5.745, 20.763], [0.281, 7.045, 16.919], [9.398, 5.546, 18.63], [2.079, 8.525, 23.991], [3.852, 8.385, 20.703], [5.62, 4.336, 20.228], [0.329, 5.943, 22.89], [7.335, 4.567, 24.37], [9.074, 9.784, 22.415], [9.08, 4.549, 20.334], [0.52, 6.858, 18.912], [0.331, 7.373, 24.418], [4.559, 9.58, 16.755], [6.871, 7.72, 16.017], [7.3, 6.899, 18.385], [2.171, 0.341, 18.678], [7.501, 2.261, 17.002], [8.817, 9.142, 14.974], [2.294, 1.682, 15.293], [0.574, 4.441, 16.749], [7.82, 7.002, 14.07], [2.465, 3.877, 15.412], [8.776, 10.115, 12.924], [0.188, 9.181, 16.541], [4.553, 7.824, 12.109], [3.839, 3.152, 20.615], [5.234, 8.261, 18.577], [4.163, 5.137, 15.711]]}, "run_times": ["melt and quench of 2 cells with the learned potential PET-MAD, 64 runs (160 atoms): 2,044 to 4,398 s each on 4 vCPUs (AMD EPYC, Intel Xeon).", "r²SCAN relaxation, 128 runs (160 atoms): 132 to 1,260 s each on 16 vCPUs (AMD EPYC, Intel Xeon).", "HSE06 single point, 4 runs (160 atoms): 402 to 963 s each on 16 vCPUs (AMD EPYC, Intel Xeon)."]}